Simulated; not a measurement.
{"property": "capture of carriers at a defect's level", "host": "β-Ga₂O₃", "formula": "Ga2O3", "space_group": "C2/m", "defect": "P on a site of O", "symbol": "P_O", "level": "(+4/+3)", "lies_on": "site 2 of O's 3 kinds (4 Ga at a mean 2.01 Å in the crystal)", "series": ["Capture at the levels of P_O in β-Ga₂O₃", "Capture at the (+4/+3) level of P_O in β-Ga₂O₃, alone and with a neighbouring defect", "Capture at the (+4/+3) level of defects on a site of O in β-Ga₂O₃", "Capture at the (+4/+3) level of P on an anion's site, in several hosts"], "method": "Every value is calculated by DFT, and not measured, in our plane-wave PAW DFT code. Each is under its method's name: the screened hybrid HSE06; DD-r²SCAN, which is r²SCAN with a share of 1/ε∞ = 0.265 of unscreened exact exchange; the middle-range hybrid HISS; or plain r²SCAN, whose gap is too narrow. The cell has 170 sites, on r²SCAN's lattice, with one mean-value k-point and smooth cutoffs centred on 510 eV (HSE06 and HISS) and 540 eV (DD-r²SCAN and r²SCAN). Each charge's start came from a search of many sites, shapes and spins in r²SCAN and HSE06. HSE06 relaxed those starts. To find two states that a downhill path joins, one charge's structure is then given the other charge and relaxed. Each method relaxed both states at those spins, and followed each along the line through the minima, with closed shells kept unpolarised. Lower electronic states were searched for at both minima's structures, and not at the other points. The points take a looser SCF tolerance than the default, which moved a test's energy by under 0.2 meV. Where the carrier leaves its orbital on the defect, the difference of the two curves is extended as a straight line. Levels have Kumagai and Oba's correction (Phys. Rev. B 89, 195205), and count from that method's own band edges. The ions beyond the cell are added, as a second vibration that a point charge displaces, to the relaxation energies, Huang–Rhys factors, light, barriers and cross-sections. Cross-sections follow Alkauskas, Yan and Van de Walle (Phys. Rev. B 90, 075202), on each method's anharmonic curves. All take HSE06's electron–phonon coupling with the bands within 26 meV of the edge, uncorrected for the cell's charge, and a point charge's Sommerfeld factor at HSE06's harmonic mean mass. That analysis is by our own code. There is no spin–orbit coupling, dispersion term, vibrational entropy or narrowing of the gap by vibrations.", "lab_check": {"result": "This kind missed most of the marks that were set before it was compared with measurements. Only its levels passed. The figures are HSE06's, mostly for Si, Ge and GaN, and no gate oxide or silicon nitride was checked.", "levels": "Passed in HSE06 and DD-r²SCAN, and missed in the other two. 55 of 57 were found, and missed by 0.13 eV on average (10% of the gap), and by up to 0.67. DD-r²SCAN's missed by 0.13, HISS's by 0.18 and r²SCAN's by 0.28. Differences within a host missed by 0.14 eV, which is 90% of their mean size, though those over 0.2 eV had the right sign in 93% of pairs. The only three in oxides (Ga₂O₃ and ZnO) were all about 0.4 eV too shallow (34 to 71% of their depth). HSE06's gaps of GaN and AlN are 8% too narrow, and the other hybrids' 5 to 16% too wide. Oxides' gaps may be further off.", "relaxation_energies": "Missed. 20 were too large by 0.17 eV on average (53% of the measured mean), as an offset and not a factor, and the other hybrids' were larger still. In GaN about 0.07 eV of that comes from how the measured ones are defined. Changes within a host were good to 28%, and those over 0.1 eV had the right sign in 96% of pairs. Ten phonon energies were 37% too low, largely as they leave out the ions beyond the cell.", "light": "Missed. All 16 energies were too low, by 0.45 eV on average (17%; DD-r²SCAN's missed by 12% and HISS's by 11%) and by up to 1.3 in ZnO, though changes over 0.2 eV within a host all had the right sign. Ten widths in GaN were within 11% on average, but their order was unreliable.", "cross_sections": "Missed badly. 30 of 44 got a value. The 16 that release under three times their relaxation energy were off by a median factor of 10, and by up to 10⁵. The other 14 were off by a median factor of about 6,000, and by up to 10¹⁰ or more, nearly all too low, as were all 7 at attractive centres.", "barriers": "Missed. The cross-sections' own had a value for only 11, which missed by 0.02 eV on average, or as much as their size. Of the 16 classical barriers on the curves, 8 were under 0.1 eV, and the rest were 0.12 to 2.3 eV. So a high barrier or a small cross-section here doesn't show that the real capture is slow."}, "known_error": "A random sample, of 69 levels of 25 defects, was repeated in HSE06 in a cell about twice as large, at one k-point. In gaps over 2 eV the levels moved by 0.3% of the gap on average, the relaxation energies by 1.5% of their mean and the barriers by 5% of theirs. In narrower gaps those were 1.3%, 7% and 27%, the last mostly in a few cases. Cross-sections typically moved under twofold, but at worst by over 10⁵ (in Ge). By the later, fuller set of those repeats, about one in nine distances between the minima, and one in seven Huang–Rhys factors, moved by 10% or more. Searching 26 crossings in all coordinates changed their barriers by about 20% of their mean, and lowered 5 by over 0.1 eV. In a small cell, VASP's HSE06 repeated 172 sums of the two relaxation energies to 0.3% of their mean in the wider gaps, and to 0.5% in the narrower. In one more it ended in another electronic state, and was 55% higher. A barrier that rests on an extended curve is rough. Searching 47 defects again, with three times the random moves, found a state that was over 0.1 eV lower at 5 of their 154 stable charges (3%), all in oxides.", "definitions": "Q is the mass-weighted distance along the straight line from the higher charge's minimum (x = 0) to the lower's (x = 1). A charge's relaxation energy is its energy at the other's structure above its own minimum. Its phonon energy is from the cell's curvature along Q about that minimum, and its Huang–Rhys factor counts the phonons in its relaxation. A barrier on the curves is the least classical energy at which the two states meet, with the carrier at its band's edge. Tunnelling or a crossing off the line can make a real activation energy far lower, and a repulsive centre's field adds to it. Marcus's is (released − λ)²/4λ, for the mean relaxation energy λ, where the two are within twofold. A capture is inverted if it releases more than the final charge's relaxation energy. Light's energies are vertical ones, between the level and that band's edge. They're given where they lie in the gap and both charges keep the carrier on the defect, and don't show that it glows. A width is at half height, for a Gaussian. It takes one vibration along the line for all those in the cell, and so is narrower than they would give wherever soft and stiff ones both take part. A cross-section is for direct capture by many phonons alone, into one final structure, and is the coefficient over √(3kT/m), with the density-of-states mass. It leaves out capture through excited or hydrogen-like states, other vibrations, Auger capture and light, so a real one can be far larger. The carrier is taken to be in its band, though many oxides trap holes by themselves. A host's atom between the sites, with an empty site beside it, has sometimes just swung aside by about 1 Å, with its bonds whole. A small v is a vacancy.", "notes_with_values_in_HSE06_unless_they_name_another_method": ["In this host HSE06 traps a hole with no defect, about 0.24 eV from its band's edge. So a defect binds one only by as much as its level is deeper than that.", "Some of these results are doubtful; see the notes after them."], "band_gap_eV": {"HSE06": 4.21, "DD-r²SCAN": 5.54, "HISS": 5.39, "r²SCAN": 3.02}, "level_above_valence_band_eV": {"HSE06": 1.58, "DD-r²SCAN": 2.31, "HISS": 2.13, "r²SCAN": 0.74}, "distance_between_the_minima_u½Å": {"HSE06": 7.19, "DD-r²SCAN": 7.1, "HISS": 7.03, "r²SCAN": 7.28}, "longest_move_of_an_atom_Å": {"HSE06": 0.78, "DD-r²SCAN": 0.77, "HISS": 0.77, "r²SCAN": 0.78}, "part_of_each_relaxation_energy_from_ions_beyond_the_cell_eV": 0.3, "states": [{"charge": 4, "net_spin_μB": 1, "structure_in_HSE06": "One Ga lies between the sites, with 4 O at 1.81 to 2.12 Å and 1 P at 2.41 Å. One P lies between the sites, with 2 O at 1.58 Å and 1 Ga at 2.41 Å. A 6-fold site of Ga is empty, 1.07 Å from the Ga and 1.37 Å from the P. A 4-fold site of O is empty, 2.59 Å from the Ga and 1.62 Å from the P. The two empty sites are 2.01 Å apart. Those two atoms are 2.41 Å apart. Of the host's other atoms, these have drawn together: Ga–Ga from 3.62 to 2.79 Å and Ga–O from 3.30 to 2.06 Å.", "relaxation_energy_eV": {"HSE06": 1.31, "DD-r²SCAN": 1.4, "HISS": 1.42, "r²SCAN": 1.14}, "phonon_energy_meV": {"HSE06": 26, "DD-r²SCAN": 27, "HISS": 27, "r²SCAN": 25}, "Huang_Rhys_factor": {"HSE06": 43.0, "DD-r²SCAN": 45.0, "HISS": 46.0, "r²SCAN": 38.0}}, {"charge": 3, "net_spin_μB": 0, "structure_in_HSE06": "One Ga lies between the sites, with 4 O at 1.84 to 2.12 Å and 1 P at 2.26 Å. One P lies between the sites, with 2 O at 1.60 Å and 2 Ga at 2.26 to 2.35 Å. A 6-fold site of Ga is empty, 1.10 Å from the Ga and 1.19 Å from the P. A 4-fold site of O is empty, 2.58 Å from the Ga and 1.58 Å from the P. The two empty sites are 2.01 Å apart. Those two atoms are 2.26 Å apart.", "relaxation_energy_eV": {"HSE06": 1.89, "DD-r²SCAN": 1.97, "HISS": 2.06, "r²SCAN": 1.78}, "phonon_energy_meV": {"HSE06": 27, "DD-r²SCAN": 28, "HISS": 28, "r²SCAN": 26}, "Huang_Rhys_factor": {"HSE06": 64.0, "DD-r²SCAN": 64.0, "HISS": 66.0, "r²SCAN": 61.0}}], "electron_capture": {"reaction": "P_O(+4) + e⁻ → P_O(+3)", "centre": "attractive", "energy_released_eV": {"HSE06": 2.63, "DD-r²SCAN": 3.23, "HISS": 3.27, "r²SCAN": 2.28}, "barrier_rests_on_an_extended_curve_in": "r²SCAN", "Marcus's_barrier_eV": {"HSE06": 0.17, "DD-r²SCAN": 0.35, "HISS": 0.34, "r²SCAN": 0.11}, "emitted_light_eV": {"HSE06": 0.75, "DD-r²SCAN": 1.26, "HISS": 1.21, "r²SCAN": 0.5}, "its_width_at_0_K_eV": {"HSE06": 0.41, "DD-r²SCAN": 0.42, "HISS": 0.43, "r²SCAN": 0.4}, "absorbed_light_that_frees_the_carrier_eV": {"HSE06": 3.94, "DD-r²SCAN": 4.63, "HISS": 4.68}, "doubts_on_the_cross_section": "An attractive centre often captures much faster through its hydrogen-like states.", "direct_multiphonon_cross_section_at_300_K_cm²": {"HSE06": 2.9e-17, "DD-r²SCAN": 1.1e-20, "HISS": 3.5e-20, "r²SCAN": 4.7e-16}, "its_range_among_the_hybrids_in_decades": 3.4, "in_HSE06": {"coupling_eV_per_u½Å": 0.002, "coupling_taken_at": "P_O(+3)", "Sommerfeld_factor_at_300_K": 31.0, "coefficient_at_300_K_cm³_per_s": 6.4e-10, "cross_section_cm²": {"150 K": 3.2e-17, "450 K": 3.7e-17}, "its_activation_energy_near_300_K_eV": 0.01}}, "hole_capture": {"reaction": "P_O(+3) + h⁺ → P_O(+4)", "centre": "repulsive", "energy_released_eV": {"HSE06": 1.58, "DD-r²SCAN": 2.31, "HISS": 2.13, "r²SCAN": 0.74}, "barrier_on_the_curves_eV": {"HSE06": 0.03, "r²SCAN": 0.07}, "Marcus's_barrier_eV": {"HSE06": 0.0, "DD-r²SCAN": 0.06, "HISS": 0.02, "r²SCAN": 0.09}, "emitted_light_eV": {"HSE06": 0.27, "DD-r²SCAN": 0.91, "HISS": 0.71}, "its_width_at_0_K_eV": {"DD-r²SCAN": 0.44, "HISS": 0.45}, "absorbed_light_that_frees_the_carrier_eV": {"HSE06": 3.46, "DD-r²SCAN": 4.28, "HISS": 4.18, "r²SCAN": 2.52}, "doubts_on_the_cross_section": "A point charge overstates the repulsion of so heavy or weakly screened a carrier.", "direct_multiphonon_cross_section_at_300_K_cm²": {"HSE06": "under 1e-24", "DD-r²SCAN": "under 1e-24", "HISS": "under 1e-24", "r²SCAN": "under 1e-24"}, "in_HSE06": {"coupling_eV_per_u½Å": 0.0051, "coupling_taken_at": "P_O(+4)", "Sommerfeld_factor_at_300_K": 1.7e-12}}, "agreement_between_methods": {"the_level_lies": {"in the gap's lower half": "HSE06, DD-r²SCAN, HISS and r²SCAN"}, "the_lower_barrier_on_the_curves_is": {"the hole's": "HSE06, DD-r²SCAN, HISS and r²SCAN"}, "the_electron's_capture_is": {"inverted": "HSE06, DD-r²SCAN, HISS and r²SCAN"}, "the_hole's_capture_is": {"inverted": "HSE06, DD-r²SCAN and HISS", "not inverted": "r²SCAN"}, "range_of_λ_among_the_hybrids_as_percent_of_its_mean": 8}, "atoms_in_HSE06": {"orbital_that_takes_the_carrier": "By Löwdin's projections at x = 0.43 and one k-point, which can make like atoms differ, it has 37% on P1 (mostly p), 11% on Ga1 (mostly p), 10% on O1 (mostly p), 9% on O2 (mostly p), 6% on O7 (mostly p) and 6% on Ga4 (mostly p), and 1% on the half of the atoms that is furthest from the defect.", "bonds_and_near_distances_that_change_most_Å_from_+4_to_+3": ["Ga4–O9 2.057 → 3.124", "Ga4–P1 2.950 → 2.345", "Ga1–P1 2.409 → 2.259", "Ga7–O9 2.017 → 1.927", "Ga6–O9 2.023 → 1.934", "Ga5–O7 1.977 → 1.899"], "columns": "atom | place at x = 0, in Å from the defect's middle | move to x = 1, in Å | moments at x = 0 and 1, in μB | Bader charges likewise", "nearest_atoms": ["Ga1 | -1.28 0.00 0.62 | 0.02 0.00 0.05 | 0.14 0.00 | 1.81 1.78", "P1 | 0.56 0.00 -0.94 | -0.12 0.01 0.11 | 0.39 0.00 | 1.69 1.35", "O1 | -0.01 1.31 -1.60 | -0.01 0.03 0.03 | 0.10 0.00 | -1.48 -1.49", "O2 | -0.01 -1.32 -1.59 | -0.01 -0.02 0.02 | 0.10 0.00 | -1.48 -1.49", "O3 | -2.58 0.00 -0.65 | -0.01 0.01 0.04 | 0.02 0.00 | -1.32 -1.33", "O4 | -0.81 1.65 1.36 | -0.01 0.04 0.05 | 0.04 0.00 | -1.33 -1.34", "O5 | -0.79 -1.64 1.36 | -0.01 -0.04 0.05 | 0.04 0.00 | -1.33 -1.34", "O6 | -2.84 0.00 2.05 | 0.00 0.00 0.03 | 0.00 0.00 | -1.35 -1.35", "Ga2 | 1.13 1.69 2.05 | -0.02 0.01 0.02 | 0.00 0.00 | 2.02 2.02", "Ga3 | 1.14 -1.69 2.06 | -0.02 -0.01 0.01 | 0.00 0.00 | 2.02 2.01", "O7 | 2.26 -0.01 -2.65 | 0.05 -0.01 -0.12 | 0.07 0.00 | -1.30 -1.33", "O8 | 0.83 0.00 2.93 | 0.00 0.00 0.01 | 0.00 0.00 | -1.32 -1.33", "Ga4 | 3.49 0.00 -1.30 | -0.71 0.00 0.31 | 0.03 0.00 | 1.95 1.73", "Ga5 | 2.54 -1.56 -3.85 | 0.05 0.01 -0.01 | 0.00 0.00 | 2.06 2.06", "Ga6 | 5.56 -1.59 -0.11 | 0.00 0.07 -0.08 | 0.00 0.00 | 2.05 2.06", "Ga7 | 5.58 1.58 -0.12 | 0.00 -0.07 -0.08 | 0.00 0.00 | 2.05 2.06", "O9 | 5.54 0.00 -1.37 | 0.34 0.00 0.02 | 0.00 0.00 | -1.34 -1.34"]}, "curves_in_HSE06": {"columns": "x | Q in u½Å | the cell's energy in eV above its own minimum, of P_O(+4) | of P_O(+3). Brackets mark a point that the curve leaves out, as one charge's electrons are changing their state there or before it, and a dash one that wasn't obtained.", "points": ["-0.50 | -3.59 | 2.689 | (4.993)", "-0.41 | -2.95 | 1.464 | (3.693)", "-0.30 | -2.17 | 0.619 | 2.726", "-0.25 | -1.81 | 0.385 | 2.423", "0.00 | 0.00 | 0.000 | 1.589", "0.14 | 1.03 | 0.053 | 1.320", "0.29 | 2.05 | 0.159 | 1.071", "0.43 | 3.08 | 0.274 | 0.808", "0.57 | 4.11 | 0.391 | 0.534", "0.71 | 5.14 | 0.527 | 0.275", "0.86 | 6.16 | 0.720 | 0.079", "1.00 | 7.19 | 1.014 | 0.000", "1.20 | 8.61 | 1.676 | 0.195", "1.34 | 9.62 | 2.400 | 0.628", "1.49 | 10.71 | 3.452 | 1.424", "1.64 | 11.79 | (4.835) | 2.624"]}, "host_crystal": {"primitive_cell_Å": ["0.0000 3.0398 0.0000", "-1.3888 0.0000 5.6410", "6.1283 -1.5199 0.0022"], "supercell_matrix": [[-2, -2, -1], [-4, 1, 0], [1, -1, -2]], "nearest_image_Å": 12.6, "means_over_directions_in_r²SCAN": {"optical_permittivity": 3.78, "static_permittivity": 11.0, "mean_longitudinal_optical_phonon_meV": 80}, "masses_of_one_band_and_valley_in_HSE06": {"electron": {"density_of_states": 0.27, "harmonic_mean": 0.27}, "hole": {"density_of_states": 3.7, "harmonic_mean": 3.6}}}, "notes_on_the_results": {"notes_with_values_in_HSE06_unless_they_name_another_method": ["In P_O(+4), P has left its site.", "P_O(+4) is never the lowest charge (a negative U), by at least 0.64 eV: +5 and +3 are equal at 2.22 eV from the valence band's edge.", "The search for starts, in HSE06 or r²SCAN, met a state a little under its own lowest P_O(+4), at this charge or another, in which the host had rearranged further or another defect had formed. That state wasn't taken as a start.", "In P_O(+3), P has left its site.", "In HSE06, DD-r²SCAN, HISS and r²SCAN the charge correction of P_O(+4) is large or fits poorly, so the level is less sure.", "In HSE06, DD-r²SCAN, HISS and r²SCAN an atom moves by over 0.6 Å, so one straight vibration describes the change only roughly."]}, "run_times": ["HSE06 relaxation and search for lower electronic states in our DFT code, 3 runs (170 atoms): 22 to 29 s each on one H100.", "HSE06 in our DFT code: both charges' relaxations, the points of both curves, and the searches for lower electronic states (170 atoms): 249 s on one H100.", "HSE06 relaxation of the perfect supercell, and band edges in the primitive cell, in our DFT code (170 atoms): 19 s on one H200.", "HSE06 electron–phonon couplings with the band edges in our DFT code (170 atoms): 170 s on one H100.", "DD-r²SCAN in our DFT code: both charges' relaxations, the points of both curves, and the searches for lower electronic states (170 atoms): 271 s on one H100.", "DD-r²SCAN relaxation of the perfect supercell, and band edges in the primitive cell, in our DFT code (170 atoms): 17 s on one H200.", "HISS in our DFT code: both charges' relaxations, the points of both curves, and the searches for lower electronic states (170 atoms): 281 s on one H100.", "HISS relaxation of the perfect supercell, and band edges in the primitive cell, in our DFT code (170 atoms): 51 s on one H200.", "r²SCAN in our DFT code: both charges' relaxations, the points of both curves, and the searches for lower electronic states (170 atoms): 1,196 s on 32 vCPUs (AMD EPYC 9755).", "r²SCAN relaxation of the perfect supercell, and band edges in the primitive cell, in our DFT code (170 atoms): 20 s on 32 vCPUs (AMD EPYC)."]}